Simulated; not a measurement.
{"formula": "Mg4Au5In", "space_group": "P4/mmm", "property": "Bader charges", "method": {"name": "r²SCAN, with Bader's analysis of the density", "program": "our DFT code", "known_error": "In our tests on over 100 crystals, our DFT code's and VASP's mean charges of an element differed by 0.01 e in the median, and by about 0.3 e at most, in perchlorates, where our DFT code's match a calculation with all the electrons."}, "notes": ["Sites are numbered by element in the order of the structure's list, and are given only where an element's atoms differ by 0.05 e or more.", "A Bader charge is not an oxidation state: in a salt it's usually smaller, and in an alloy it also counts how the atoms share the space.", "Our own script averages the atoms' charges, and gives any maximum of the density on a bond between two like atoms of a non-metal or metalloid to those atoms.", "Electrons between the atoms, as in an electride, count as an atom's unless the density has a maximum there.", "The values leave out spin–orbit coupling."], "values": {"mean_charges_e": {"Mg": 1.63, "Au": -1.42, "In": 0.6}, "charges_of_unlike_sites_e": {"Au1": -1.61, "Au2": -1.6, "Au3": -1.15}, "mean_basin_volumes_Å3": {"Mg": 5.7, "Au": 27.9, "In": 18.2}}, "structure": {"cell": {"a": 3.307, "c": 16.486}, "sites": [["Mg", "2g", 0, 0, 0.0979], ["Mg", "2g", 0, 0, 0.2927], ["Au", "1c", 0.5, 0.5, 0], ["Au", "2h", 0.5, 0.5, 0.1957], ["Au", "2h", 0.5, 0.5, 0.3861], ["In", "1b", 0, 0, 0.5]], "relaxed_in": "r²SCAN", "starting_structure": "a calculated one from the Alexandria database"}, "ground_state": {"method": "r²SCAN", "program": "our DFT code", "energy_above_hull_meV_per_atom": 23, "magnetic_order": "none"}, "run_times": {"this_property": ["Our DFT code, r²SCAN single point with Bader charges (10 atoms, 484 k-points): 14 s on 4 vCPUs (AMD EPYC)."]}}